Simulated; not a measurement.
{"step": "AlH(CH3)2* → AlH(CH3)* + CH3*", "covered_by": "(EtCp)*, 5 in the cell, or 3.0 a nm²", "abbreviations": {"EtCp": "ethylcyclopentadienyl, C7H9"}, "face": "NiAl(110)", "about": "Part of a network of reactions for the thermal atomic layer deposition of NiAl on itself. The slab was cut from the crystal at rev-vdW-DF2's lattice (a = 2.881 Å), and is 6.2 Å thick, with its lowest 50% of atoms held and Al and Ni outermost. In rev-vdW-DF2 it had the lowest surface energy of 8 endings of 5 low-index faces that aren't polar, each in its smallest cell, at chemical potentials midway between those of the film's equilibria with its two neighbouring solids. In rev-vdW-DF2's tests of this slab with Cl, CO and an adatom, a finer k-mesh than the energies' moved an energy of adsorption by up to 0.02 eV (1.2%), a wider cell (where the site was the same) by 0.01 eV (1.1%), and more held layers by 0.04 eV (2.9%), where the percentages are of those energies' mean size.", "method": "Plane-wave PAW DFT in our DFT code. rev-vdW-DF2 made the structures and vibrations, from starts that learned potentials proposed, and r²SCAN+rVV10, optB88-vdW and RPBE are single points on those structures. optB88-vdW is close kin to rev-vdW-DF2, so their agreement shows little. RPBE has no dispersion, so it binds large fragments too weakly, to the slab and to each other. A star marks what is adsorbed. Energies are electronic, with no zero-point energy unless they say so. PET-MAD ran with D3 dispersion. The slab is Al56Ni56, with its lowest 56 atoms held, in a cell of 1.64 nm² by 27.5 Å, with a dipole correction. Its k-mesh is 2×2 shifted for structures and 3×3 for energies, which are extrapolated from a Gaussian smearing of 0.2 eV. Each energy had a search for lower electronic states. rev-vdW-DF2's also tested for a magnet, and the other methods have spin only where it found one. In a bond or a structure the slab's atoms are marked (s) and the layer's (l), and z is from the slab's highest atom under the layer alone. Atoms count as bonded within 1.22 times the sum of their covalent radii plus 0.1 Å, and hollows of different stacking aren't told apart. Wavenumbers are with the slab held still, so by the reduced mass the stretch of a bond to one of its atoms is too low, by up to about half where that atom is much the lighter. The layer is held still too, so the stretch of a heavy atom's bond to one of its light atoms can be several times too low. The layer's copies are spectators, and whatever the equation names is added to them. Every structure has that same count, which stay whole on the slab but are arranged anew, and its energy is taken against the layer alone, as its own search arranged it, which needn't be the lowest way. What is added can squeeze the spectators into the rest of a small cell, which can cost more than on a wide face at this coverage. Only a metal atom that is added, bare or in a complex, may bond to spectators, and not if one of its ligands is their like. Any other bond to one counts as another species, and so as another step. Whether such a layer would form, or last at a process's temperature, isn't tested here. Each reactant and product is at its lowest found, in a cell of its own with the whole layer. But AlH(CH3)2* was sought by landing the free molecule, so a lower form may lie behind a barrier. A path may pass through such a form, and the values still count from the given one.", "the_layer_alone_in_rev-vdW-DF2": {"copies_by_their_bonds": {"C to 1 Al; C to 1 Al and 1 Ni; C to 1 Ni (×3)": 1, "C to 1 Al; C to 1 Ni": 1, "C to 1 Al": 1, "C to 1 Al; C to 1 Al and 1 Ni (×2); C to 1 Ni (×2)": 1, "C to 1 Al (×2); C to 1 Ni": 1}}, "search": "The learned potential PET-MAD began 18 scans and 40 guesses with the bonds half made, tried tops in 64 further arrangements of the spectators, and refined the lowest. DFT tried 2 of its lowest paths, and a lower one may exist. Moves between sites, of the spectators too, are taken to be faster than the step.", "known_errors": ["Against 15 barriers of small molecules on Ru, Rh, Ir and NiAl, derived from measurements (three are those of functionals that match molecular beams, one of them RPBE), the mean absolute error was 0.41 eV (46% of the mean size) in rev-vdW-DF2, 0.50 (55%) in r²SCAN+rVV10, 0.35 (39%) in optB88-vdW and 0.16 (18%) in RPBE. On average rev-vdW-DF2 put the 7 from the gas 0.56 eV (77%) too low, the 5 splittings on the surface 0.29 eV (31%) too low and the 3 recombinations 0.28 eV (22%) too high. In rev-vdW-DF2, 29 differences between them of over 0.2 eV (0.87 on average) were 58% off, and 86% had the right sign. So rev-vdW-DF2 missed our pass mark (0.2 eV and 25%, with differences under 50% off and 85% right in sign). RPBE met it. Trends between faces are barely tested. No measured case had a halogen, a precursor or a large ligand, or was on Mo or a silicide.", "In all 26 whole reactions that were checked against tabulated enthalpies (of metal halides, carbonyls and RuO₄), all four methods put the way from the gaseous precursor to the film too far uphill, by a mean 1.6 to 1.9 eV a molecule (47% to 57% of the mean size). Their spread doesn't show this error, and how it's shared among the steps is unknown.", "That check is of clean faces. Among spectators only two values were checked, water's binding among O on Ru and CO's barrier to burning among O on Rh (with 0.44 of a layer, against the measured 0.5), and the mean absolute error was 0.18 eV (20% of the mean size) in rev-vdW-DF2, 0.33 (37%) in r²SCAN+rVV10, 0.18 (21%) in optB88-vdW and 0.27 (30%) in RPBE. These are too few for a pass.", "A lower arrangement may exist. A fragment that is no step's reactant has seldom had such a start.", "Of 161 random states and tops on covered faces, a search twice as long from another seed found one lower by over 0.1 eV for 29 (18%), by 1.12 eV at most, and only a higher one for 25. It found one for 1 of the 2 that had none.", "In 14 random cases with no spin in the narrower cells, VASP's r²SCAN+rVV10 gave the saddles' heights over their two ends within 0.008 eV of this program's on average (1.0% of their mean size), and 0.04 eV at worst."], "outcome": "The top is a saddle that was converged on DFT's forces, with a negative curvature along its mode. DFT relaxations from its two sides gave the structures before and after it. Those could stop at 0.05 eV/Å, so either may be a shelf and no true minimum.", "top_above_the_reactants_eV": {"covered": {"rev-vdW-DF2": 0.52, "r²SCAN+rVV10": 0.48, "optB88-vdW": 0.58, "RPBE": 0.63, "range": "0.15 eV, 27% of their mean size (0.10 eV without RPBE)"}, "clean": {"rev-vdW-DF2": 0.39, "r²SCAN+rVV10": 0.31, "optB88-vdW": 0.43, "RPBE": 0.53}}, "top_above_the_free_molecule_eV": {"covered": {"rev-vdW-DF2": -0.74, "r²SCAN+rVV10": -1.09, "optB88-vdW": -0.7, "RPBE": 0.2, "range": "1.29 eV, 189% of their mean size (0.39 eV without RPBE)", "signs": "differ, but only by RPBE's"}, "clean": {"rev-vdW-DF2": -1.4, "r²SCAN+rVV10": -1.78, "optB88-vdW": -1.29, "RPBE": -0.54}}, "top_above_the_products_eV": {"covered": {"rev-vdW-DF2": 0.21, "r²SCAN+rVV10": 0.26, "optB88-vdW": 0.02, "RPBE": 0.76, "range": "0.74 eV, 237% of their mean size (0.24 eV without RPBE)"}, "clean": {"rev-vdW-DF2": 0.11, "r²SCAN+rVV10": 0.2, "optB88-vdW": 0.04, "RPBE": 0.13}}, "reaction_energy_eV": {"covered": {"rev-vdW-DF2": 0.32, "r²SCAN+rVV10": 0.22, "optB88-vdW": 0.56, "RPBE": -0.13, "range": "0.69 eV, 224% of their mean size (0.34 eV without RPBE)", "signs": "differ, but only by RPBE's"}, "clean": {"rev-vdW-DF2": 0.28, "r²SCAN+rVV10": 0.11, "optB88-vdW": 0.39, "RPBE": 0.39}}, "rise_of_the_top_from_the_clean_face_eV": {"rev-vdW-DF2": 0.66, "r²SCAN+rVV10": 0.68, "optB88-vdW": 0.59, "RPBE": 0.74, "range": "0.15 eV, 22% of their mean size (0.09 eV without RPBE)", "signs": "agree"}, "rates": {"about": "By transition-state theory, at kT/h over the highest in free energy of the top and the two sides, with no tunnelling, diffusion or count of equivalent paths. Where two fragments meet, a constant is per site, and is to be multiplied by both coverages. The adsorbate's atoms vibrate harmonically on a rigid slab, with imaginary modes and those under 50 cm⁻¹ raised to that, which understates the entropy of what is loosely bound. They leave out the layer's own vibrations and the entropy of its arrangements.", "°C": [200, 300, 400], "forward": {"rev-vdW-DF2_zero_point_change_to_the_top_eV": -0.03, "rev-vdW-DF2_prefactor_over_the_top_at_300_°C_per_s": "3.8e+12", "log10_rate_constant_per_s": {"rev-vdW-DF2": [7.3, 8.2, 8.9], "r²SCAN+rVV10": [7.7, 8.6, 9.2], "optB88-vdW": [6.6, 7.7, 8.4], "RPBE": [6.2, 7.3, 8.1], "range": [1.5, 1.3, 1.1], "range_without_RPBE": [1.1, 0.9, 0.8]}}, "backward": {"rev-vdW-DF2_zero_point_change_to_the_top_eV": 0.02, "rev-vdW-DF2_prefactor_over_the_top_at_300_°C_per_s": "1.2e+12", "log10_rate_constant_per_s": {"rev-vdW-DF2": [9.7, 10.1, 10.4], "r²SCAN+rVV10": [9.2, 9.6, 10.0], "optB88-vdW": [11.7, 11.7, 11.8], "RPBE": [3.8, 5.2, 6.2], "range": [7.9, 6.5, 5.6], "range_without_RPBE": [2.5, 2.1, 1.8]}}, "from_the_gas": {"about": "Of an ideal gas that is trapped at every collision, and then either leaves or takes this step, on 15 sites a nm². It assumes a free way to where the path begins, which may be a ready hole in the layer, so the real chance may be orders of magnitude lower.", "collisions_per_site_and_s_at_10_Pa": [11000.0, 9600.0, 8900.0], "log10_chance_per_collision_if_the_way_in_is_free": {"rev-vdW-DF2": [-0.1, -0.5, -1.2], "r²SCAN+rVV10": [0.0, 0.0, 0.0], "optB88-vdW": [-0.1, -0.8, -1.5], "RPBE": [-9.2, -8.6, -8.2], "range": [9.2, 8.6, 8.2], "range_without_RPBE": [0.1, 0.8, 1.5]}}}, "in_rev-vdW-DF2": {"apart": {"AlH(CH3)2*": "Al to 2 Al and 2 Ni; H to 1 Ni", "AlH(CH3)*": "Al to 2 Al and 2 Ni; H to 1 Ni", "CH3*": "C to 1 Al and 1 Ni"}, "along_the_path": {"before": {"eV_against_the_top_on_the_structures_mesh": -0.52, "parting_Al1–C6_Å": 2.03, "bonded": "Al to 2 Al and 2 Ni; H to 1 Ni"}, "top": {"eV_against_the_top_on_the_structures_mesh": 0.0, "parting_Al1–C6_Å": 2.85, "bonded": "Al to 2 Al and 2 Ni; C to 1 Al; H to 1 Ni"}, "after": {"eV_against_the_top_on_the_structures_mesh": 0.0, "parting_Al1–C6_Å": 3.01, "bonded": "Al to 2 Al and 2 Ni; C to 1 Al and 1 Ni; H to 1 Ni"}}, "at_the_top": {"bonds_to_the_slab_Å": {"Al1–Ni(s)": [2.3, 2.43], "Al1–Al(s)": [2.73, 2.83], "C6–Al(s)": [2.09], "H10–Ni(s)": [1.56]}, "own_bonds_Å": {"Al1–C2": 1.97, "Al1–H10": 1.85}, "bader_charge_e": -0.08, "bader_charges_e": {"Al1": 1.83, "C2": -0.71, "C6": -0.69}, "work_function_eV": {"the_layer_alone": 3.74, "with_it": 3.79}, "wavenumbers_cm-1": "14 94 106 179 183 208 225 252 303 406 510 615 623 631 635 650 942 1178 1218 1317 1384 1392 1405 1624 2651 2920 2924 2996 2999 3009", "to_the_nearest_spectators_Å": ["H9–H(l) 2.03", "H9–H(l) 2.07", "H4–H(l) 2.08"], "structure_Å": "Al1 0.00 0.00 1.52; C2 -0.04 -0.07 3.49; H3 0.21 0.91 3.92; H4 -1.03 -0.35 3.87; H5 0.69 -0.80 3.88; C6 -1.91 2.11 1.66; H7 -1.38 2.83 2.31; H8 -2.15 1.21 2.26; H9 -2.93 2.57 1.51; H10 1.63 0.84 1.23; Al(s) 1.37 -1.59 -0.38; Al(s) -1.02 1.85 -0.21; Ni(s) -0.94 -0.74 -0.45; Ni(s) 1.32 0.92 -0.30; H(l) -4.08 2.58 3.18; H(l) -3.69 4.34 2.25; H(l) -1.85 -2.18 3.29"}}, "notes": ["Some of the clean face's values are from a cell of another width."], "doubts": ["The barrier to getting through the layer from the gas has no estimate here, and may be what limits this step.", "Some of these results are doubtful; see the notes after them."], "notes_on_the_results": {"doubts": ["In rev-vdW-DF2 1 of 4 starts of AlH(CH3)* didn't stay as they were. The lowest of those bonded to a spectator, or changed or pushed off one, 0.34 eV below the given state, which may be short-lived.", "On a rigid slab the saddle has no imaginary mode, so its lowest one is left out of the rates."]}, "run_times": ["a search for a fragment's layers with the learned potential PET-MAD (256 atoms): 5,318 s on 16 vCPUs (AMD EPYC).", "anneals by molecular dynamics, and relaxations with a learned potential, and not DFT (192 atoms): 163 s on one shared H100.", "relaxations with a learned potential, and not DFT (192 atoms): 3 s on one shared H100.", "rev-vdW-DF2 relaxation of a slab in our DFT code, 4 runs (192 atoms): 376 to 688 s each on 16 vCPUs (AMD EPYC).", "rev-vdW-DF2 single point on a slab in our DFT code, with a search for lower electronic states, 3 runs (192 atoms): 77 to 660 s each on 16 vCPUs (AMD EPYC).", "a search for a fragment's poses with the learned potential PET-MAD (122 atoms): 1,419 s on 16 vCPUs (AMD EPYC).", "a search for a step's saddles with the learned potential PET-MAD, 2 runs (122 to 202 atoms): 935 to 3,283 s each on 16 vCPUs (AMD EPYC).", "a search for a fragment's poses among spectators with the learned potential PET-MAD (202 atoms): 3,388 s on 16 vCPUs (AMD EPYC).", "rev-vdW-DF2 search for a saddle and its ends in our DFT code, with the learned potential PET-MAD choosing the steps (202 atoms): 1,506 s on 16 vCPUs (Intel Xeon).", "r²SCAN+rVV10 single point on a slab in our DFT code, with a search for lower electronic states (192 atoms): 382 s on 16 vCPUs (AMD EPYC).", "optB88-vdW single point on a slab in our DFT code, with a search for lower electronic states (192 atoms): 108 s on 16 vCPUs (AMD EPYC).", "RPBE single point on a slab in our DFT code, with a search for lower electronic states (192 atoms): 93 s on 16 vCPUs (AMD EPYC).", "rev-vdW-DF2 single point on a slab in our DFT code, with a search for lower electronic states (202 atoms): 337 s on 32 vCPUs (AMD EPYC).", "r²SCAN+rVV10 single point on a slab in our DFT code, with a search for lower electronic states (202 atoms): 179 s on 32 vCPUs (AMD EPYC).", "optB88-vdW single point on a slab in our DFT code, with a search for lower electronic states (202 atoms): 152 s on 32 vCPUs (Intel Xeon).", "RPBE single point on a slab in our DFT code, with a search for lower electronic states (202 atoms): 69 s on 32 vCPUs (AMD EPYC).", "rev-vdW-DF2 force constants of an adsorbate by finite differences in our DFT code, 2 runs (202 atoms): 862 to 2,067 s each on 16 vCPUs (AMD EPYC, Intel Xeon)."]}